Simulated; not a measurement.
{"what": "Modifying a surface, as before an etch: added O, on a monolayer of MoS₂", "coverage": "1 O atom in the cell, which is 0.7 per nm², or 1/16 for each (1×1) cell of the unreconstructed face", "series": "The coverage changes, through 1, 4, 8, 12 and 16 in the cell.", "method": "Plane-wave PAW DFT in our DFT code, with a smooth cutoff centred on 570 eV, a Γ-centred 3×3 mesh, a dipole correction, and Gaussian smearing of 0.02 eV, extrapolated to zero. Slabs and gases were relaxed in r²SCAN+rVV10. RPBE, rev-vdW-DF2 and HSE06 are single points on the r²SCAN+rVV10 structures and lattice, and of those only rev-vdW-DF2 has dispersion. The cell keeps the untreated lattice, so a modified layer can be strained. Energies have no zero-point, thermal or spin–orbit terms, and none is a barrier. Each slab's energy had a search for lower electronic states, spin-polarised ones included (a lighter one in HSE06). Each gas is the lowest of a few shapes, in each functional's own lowest spin, which needn't be the measured ground state.", "starting_surface": "Mo₁₆S₃₂, over 139.5 Å². The sheet has the bulk crystal's lattice, and its lowest plane of atoms is held.", "search": "Basin hopping with short anneals, on the learned potentials PET-MAD-XS and PET-MAD-S (1.6), which have no spin, tried 6,376 structures, with the added atoms on the surface, in its bonds and beneath it. The surface's own atoms could move, but none was added or lost. A structure didn't count if a molecule had come off, if two like added atoms had bonded, if one lay among the held atoms, or if it stood over 6 Å above the starting top. DFT calculated 2 of them and relaxed 2, with PET-MAD-S choosing the optimiser's steps. The lowest in this cell needn't be the real surface's form, nor one that it can reach.", "known_errors": "This surface's values haven't been checked against measurements. On elemental metals, r²SCAN+rVV10 overbound 14 measured adatoms by a mean 12% of their bonds (0.41 eV), and RPBE erred by 5%. Against nine measured enthalpies of reactions among main-group gases, the bare electronic energies were off by a mean 2% (0.16 eV) in r²SCAN+rVV10, 8% in RPBE, 5% in rev-vdW-DF2 and 2% in HSE06. Against four of tungsten's fluorides, which also lack spin–orbit coupling, r²SCAN+rVV10 overbound by a mean 7% (0.9 eV). Removal energies haven't been checked against measurements, and aren't etch rates. They can jump by several eV between coverages, with how well the hole heals. Of about 1,600 whose remaining atoms another calculation also reached, a fifth were over 10% lower with the rest in its lowest known form. RPBE's removal energies can be far below the others'. In one test each on Si, TiN and HfO₂, relaxing the slabs in RPBE at its own volume raised them by 1, 5 and 19% (up to 0.65 eV), which closed under a fifth of that difference. A second search, twice as hard and from another seed, ended over 0.05 eV a cell above or below the first in 3 of 78 plain overlayers, and in 33 of 76 rebuilt layers. Those 33 differed by a median 3% of the mean reaction energy (0.04 eV), and four by over 10%. On the same structures and one k-point, VASP differed from our DFT code by a mean 0.7% in both 173 reaction energies (0.01 eV) and 100 removal energies (0.03 eV).", "lowest_structure_in_r²SCAN+rVV10": "The added atoms lie on the surface, and break none of its back bonds.", "reaction_energies_eV (negative is downhill)": [{"reaction": "1/2 O₂(g) → O(surface)", "mean_from_the_starting_surface": {"r²SCAN+rVV10": -0.55, "RPBE": -0.26, "rev-vdW-DF2": -0.55, "HSE06": -0.34}, "methods_on_its_sign": "they agree"}, {"reaction": "O(g) → O(surface)", "mean_from_the_starting_surface": {"r²SCAN+rVV10": -3.39, "RPBE": -3.16, "rev-vdW-DF2": -3.63, "HSE06": -3.05}, "methods_on_its_sign": "they agree"}, {"reaction": "H₂O(g) → O(surface) + H₂(g)", "mean_from_the_starting_surface": {"r²SCAN+rVV10": 1.93, "RPBE": 2.1, "rev-vdW-DF2": 1.87, "HSE06": 2.28}, "methods_on_its_sign": "they agree"}], "taking_off_an_atom": {"about": "The energy to take one atom of the surface into the gas, alone or with ligands from within 5 Å. PET-MAD-S ranked up to 12 unlike atoms that have enough within that reach, mostly with only their own and the nearest others, and DFT relaxed what the easiest of those left behind. That had no further search, so each value is an upper bound on its reaction's energy in this cell. A lone atom was taken from a modified site. Bonds and moves are net changes, since a like atom can drop into the hole. Only these products were tried.", "from_this_surface": [{"leaves_as": "SO(g)", "its_unpaired_electrons_in_r²SCAN+rVV10": 2, "energy_eV": {"r²SCAN+rVV10": 3.7, "RPBE": 2.6, "rev-vdW-DF2": 3.61, "HSE06": 3.43}, "methods_on_the_sign": "they agree", "bonds_cut": {"Mo–S": 3}, "its_ligands": "It had 1 of its 1 ligand already.", "atoms_tried": 2, "largest_move_of_the_rest_Å": 0.07}], "from_the_starting_surface": [{"leaves_as": "S(g)", "its_unpaired_electrons_in_r²SCAN+rVV10": 2, "energy_eV": {"r²SCAN+rVV10": 6.11, "RPBE": 5.17, "rev-vdW-DF2": 6.06, "HSE06": 5.93}, "methods_on_the_sign": "they agree", "bonds_cut": {"Mo–S": 3}, "atoms_tried": 1, "largest_move_of_the_rest_Å": 0.07}]}, "the_modified_layer": {"about": "All in r²SCAN+rVV10, as means over each group. For the surface's own atoms, two numbers are the values before and after the modification. Bonds are judged by distance. A back bond joins two of the starting surface's atoms, other than H and terminal groups, and counts as broken once it's 25% longer or another atom has gone into it. ICOHP (more negative for a stronger covalent bond, and not a bond energy) and the bond order ICOBI come from our DFT code's own, still provisional projection, and compare only between bonds of the same elements. Bader's charges are left out where their basins are in doubt. Löwdin's depend on the projection, and show only trends.", "added_atoms": [{"atoms": "1 O, bonded to 1 S", "height_over_those_Å": 1.47, "Bader_charge_e": -1.22, "Löwdin_charge_e": -0.65, "O–S": {"length_Å": 1.472, "ICOHP_eV": -12.47, "ICOBI": 1.11}}], "lowest_and_highest_added_atom_over_the_starting_top_Å": [1.38, 1.38], "mean_distance_to_the_nearest_like_added_atom_Å": {"O": 12.69}, "the_surface's_atoms": [{"atoms": "1 S, bonded to 1 O of the added atoms", "rise_Å": -0.09, "Bader_charge_e": [-0.66, 0.55], "change_of_Löwdin_charge_e": 0.97, "back_bonds_an_atom": {"before": 3.0, "kept": 3.0}, "kept_back_bonds": {"to": "Mo", "length_Å": [2.403, 2.372], "ICOHP_eV": [-3.46, -3.53], "ICOBI": [0.652, 0.562]}}], "broken_back_bonds_in_the_cell": 0}, "levels_eV": {"about": "The edges are the highest filled and lowest empty levels on the mesh, from the vacuum over the top face.", "edges": {"r²SCAN+rVV10": {"before": {"whole_slab": [-6.16, -4.4]}, "after": {"whole_slab": [-6.45, -4.68]}}, "HSE06": {"before": {"whole_slab": [-6.38, -4.23]}, "after": {"whole_slab": [-6.66, -4.54]}}}, "rise_of_the_vacuum_level_over_the_held_atoms'_potential": {"r²SCAN+rVV10": 0.28, "RPBE": 0.27, "rev-vdW-DF2": 0.27, "HSE06": 0.3}}, "other_structures": {"others_that_r²SCAN+rVV10_relaxed_to_within_0.01_to_0.2_eV_a_cell": 0, "some_with_other_sites_or_bonds (which needn't be the next lowest)": [{"r²SCAN+rVV10_energy_above_this_one_eV_a_cell": 0.43, "added_atoms": "1 O bonded to 3 Mo. Broken bonds of the surface's own: 3. New ones: 1."}]}, "structure": {"about": "Relaxed in r²SCAN+rVV10, in Cartesian Å, and without its 0 deepest atoms.", "cell": [[12.693, 0.0, 0.0], [-6.346, 10.992, 0.0], [0.0, 0.0, 23.0]], "added": ["O 3.17 3.66 6.50"], "others": ["S 6.35 3.67 5.13", "S 4.76 6.41 5.13", "S 1.59 6.41 5.13", "S 4.76 0.92 5.12", "S 0.00 3.66 5.12", "S 9.52 3.66 5.12", "S 1.59 0.92 5.12", "S 0.00 9.16 5.12", "S 7.93 6.41 5.12", "S 7.93 0.92 5.12", "S 3.17 9.16 5.12", "S 6.35 9.16 5.12", "S -1.59 6.41 5.12", "S -3.17 9.16 5.12", "S 11.11 0.92 5.12", "S 3.17 3.66 5.03", "Mo 3.17 7.33 3.57", "Mo 6.34 1.84 3.57", "Mo 7.93 4.58 3.57", "Mo 6.34 7.33 3.57", "Mo 0.00 7.33 3.57", "Mo -1.59 4.58 3.57", "Mo 1.59 10.08 3.57", "Mo 9.52 1.83 3.56", "Mo -3.17 7.33 3.56", "Mo -1.58 10.08 3.56", "Mo 4.76 10.08 3.56", "Mo 0.00 1.83 3.56", "Mo -4.76 10.08 3.56", "Mo 4.78 4.59 3.56", "Mo 1.56 4.59 3.56", "Mo 3.17 1.81 3.55", "S 7.93 6.41 2.01", "S 7.93 0.92 2.01", "S 6.35 3.67 2.01", "S 4.76 6.41 2.01", "S 9.52 3.67 2.01", "S -1.59 6.41 2.01", "S 0.00 9.16 2.01", "S 3.17 9.16 2.01", "S 1.59 6.41 2.01", "S -3.17 9.16 2.01", "S 6.35 9.16 2.01", "S 3.17 3.67 2.01", "S 4.76 0.92 2.01", "S 11.10 0.92 2.01", "S 0.00 3.67 2.01", "S 1.59 0.92 2.00"]}, "run_times": ["r²SCAN+rVV10 relaxation of the starting surface in our DFT code, with other functionals' single points (48 atoms): 445 s on 16 vCPUs (AMD EPYC).", "r²SCAN+rVV10 relaxations of a gas in our DFT code, with other functionals' single points, 6 runs (1 to 3 atoms): 29 to 800 s each on 8 vCPUs (AMD EPYC).", "relaxations with the treatment undone, on the learned potential PET-MAD-S (1.6): 23 s on 16 vCPUs (AMD EPYC).", "r²SCAN+rVV10 relaxations of the surfaces that products leave behind, in our DFT code, with other functionals' single points, 2 runs (47 atoms): 593 to 625 s each on 16 vCPUs (AMD EPYC).", "HSE06 single points in our DFT code, from r²SCAN+rVV10's states (47 atoms): 60 s on one H100.", "basin hopping on the learned potentials PET-MAD-XS and PET-MAD-S (1.6), 2 runs (49 atoms): 430 to 620 s each on 16 vCPUs (AMD EPYC).", "r²SCAN+rVV10 relaxations of a coverage's candidates in our DFT code, with other functionals' single points (49 atoms): 732 s on 16 vCPUs (AMD EPYC).", "HSE06 single points in our DFT code, from r²SCAN+rVV10's states (47 atoms): 67 s on one H200.", "a look for atoms to remove, on the learned potential PET-MAD-S (1.6): 20 s on 16 vCPUs (Intel Xeon)."]}